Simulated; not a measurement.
{"formula": "CoCrO4", "space_group": "Cmcm", "property": "band gap and magnetic moments under pressure", "method": {"name": "r²SCAN+U (U = 2.3 eV on Co and 1 eV on Cr), from cells of slightly less and more volume with the shape and atoms relaxed, at 0 K", "program": "dft", "known_error": "In our tests of r²SCAN on nine mostly stiff crystals without moments, the gap's dE/d ln V was on average 1.0 eV from the measured one and its dE/dP 7 meV per GPa, though a soft crystal's error per GPa can be many times that, and those tests say nothing of a magnet's slopes."}, "notes": ["The remaining notes are on the crystal's structure and ground state.", "In our tests on oxides, the gap in r²SCAN with a U missed measured ones by 0.5 eV on average, and was about as often too wide as too narrow.", "r²SCAN+U can choose the wrong magnetic order, or give one to a crystal that really has none."], "values": {"gap_slope_with_pressure_meV_per_GPa": -19.3, "gap_slope_with_log_volume_eV": 1.41, "least_direct_gap_slope_with_log_volume_eV": 1.42, "log_moment_slope_with_log_volume": 0.08, "hydrostatic_bulk_modulus_GPa": 73.1}, "structure": {"cell": {"a": 5.504, "b": 8.242, "c": 6.291}, "sites": [["Co", "4a", 0, 0, 0], ["Cr", "4c", 0, 0.359, 0.25], ["O", "8f", 0, 0.2455, 0.0418], ["O", "8g", 0.2527, 0.4753, 0.25]], "relaxed_in": "r²SCAN+U (U = 2.3 eV on Co and 1 eV on Cr)", "starting_structure": "a measured one from the Crystallography Open Database"}, "ground_state": {"method": "r²SCAN+U", "program": "dft", "energy_above_hull_meV_per_atom": 0, "band_gap_eV": 1.77, "magnetic_order": "antiferromagnetic"}, "notes_on_the_results": {"notes": ["With 2% less and more volume (steps of 0.02 in ln V), and the shape and atoms relaxed, in the same magnetic order, the pressure changes by +1.52 and −1.40 GPa, which is a bulk modulus of 73.1 GPa. Each 1% of volume changes a by 0.07%, b by 0.42% and c by 0.51%.", "The r²SCAN+U gap changes by −27 meV when squeezed and by +29 meV when stretched, so dE/d ln V is 1.41 eV and dE/dP is −19.3 meV per GPa.", "The gap stays direct, so the least direct gap has nearly the same slope.", "The integral of the spin density's size, which is 0.49 μB per atom, changes by −0.16% when squeezed and by +0.15% when stretched, so d ln m/d ln V is 0.08."]}, "run_times": {"this_property": ["r²SCAN+U relaxation in a fixed cell, 7 runs (24 atoms, 140 k-points, spin-polarised): from 34 s (1 step) to 2.5 min (5 steps) on 16 vCPUs, summing to 8.1 min.", "r²SCAN+U single point with band energies, 3 runs (24 atoms, 140 k-points, bands at 57 k-points, spin-polarised): 25 to 37 s each on 16 vCPUs (AMD EPYC), summing to 90 s.", "Together these used 2.6 vCPU-hours."]}}